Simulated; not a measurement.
{"formula": "V2Pd6Cu", "space_group": "Fmmm", "property": "magnetic ground state among collinear orders", "method": {"name": "r²SCAN", "program": "dft", "known_error": "On metals of V to Ni other than oxides and halides in our tests, it told rightly whether a magnet has a net moment or is an antiferromagnet in 82 of 96, made strong magnets' net moments 14% too large on average, and gave moments to 13 of 22 that have no magnetic order. Its competing phases and elements may have used any of our builds. Put on one zero, their energies agreed within 0.13 meV per atom in nine of ten, but about one magnetic run in fifty ended in another state."}, "notes": ["The moments are spins alone, and a site's is that within a sphere whose radius is about 0.4 of its atom's shortest bond.", "A label such as Pd2 counts that element's sites, in the structure's order.", "Plain r²SCAN's moments in the antiferromagnetic metals that we tested were about right where the measured ones are large, but 1 to 2 μB too high where those are about 2 μB or less. Plain r²SCAN also gives moments, small or large, to many metals that have no magnetic order."], "caution": "Some of these results are doubtful; see the notes after them.", "values": {"magnetic_order": "antiferromagnetic", "kind_of_order_is_decided_in_this_method": false, "net_moment_μB_per_formula_unit": 0.0, "site_moments_μB": {"V": [1.53, -1.53], "Pd2": [0.05, -0.05]}, "list_of_orders": [{"order": "the ground state's order (spins opposed in none of the V–V pairs at 2.82 Å, all at 3.85 Å and all at 5.91 Å)", "energy_meV_per_magnetic_atom": -2.5}, {"order": "parallel spins", "energy_meV_per_magnetic_atom": 0}, {"order": "spins opposed in half of the V–V pairs at 2.82 Å, all at 3.85 Å and half at 5.91 Å", "energy_meV_per_magnetic_atom": 6.6}, {"order": "spins opposed in none of the V–V pairs at 2.82 Å, all at 3.85 Å and none at 5.91 Å", "energy_meV_per_magnetic_atom": 7.8}, {"order": "spins opposed in all of the V–V pairs at 2.82 Å, none at 3.85 Å and none at 5.91 Å", "energy_meV_per_magnetic_atom": 32}]}, "structure": {"cell": {"a": 3.918, "b": 11.145, "c": 11.757}, "sites": [["V", "8i", 0, 0, 0.3362], ["Pd", "8h", 0, 0.3422, 0], ["Pd", "16m", 0, 0.1564, 0.167], ["Cu", "4a", 0, 0, 0]], "relaxed_in": "r²SCAN", "starting_structure": "a calculated one from the Alexandria database"}, "ground_state": {"method": "r²SCAN", "program": "dft", "energy_above_hull_meV_per_atom": 13}, "notes_on_the_results": {"notes": ["By their coarse meshes of k-points, the list's energies can be several meV off.", "The magnetic order is undecided, since the lowest states are too close to rank with confidence. One of them has a net moment of 3.5 μB per formula unit, and the values are for another. Spins are parallel out to 2.82 Å, and opposed in all of the V–V pairs at 3.85 Å and in none at 3.92 Å. The spins form (011) layers 1.4 to 2.6 Å apart, two up and two down.", "This is the lowest state found from 12 collinear starts. The list's distances and energies, per V, are from rougher runs with fewer k-points, on the structure relaxed from parallel spins. With the full k-points, and relaxed only where that promised a gain, this state lies 1.6 meV per V below parallel spins. Relaxing this order promised next to no gain, so its structure is the one to which the parallel start relaxed. The list leaves out further states, from +12.8 up."]}}